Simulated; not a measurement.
{"formula": "Pb2V2O5(SeO3)2", "space_group": "P-1", "property": "a U for most anions' p and metals' d shells, and the gap", "method": {"name": "ACBN0, starting from the crystal as relaxed in r²SCAN", "program": "Octopus 16.4; Quantum ESPRESSO 7.5", "run_in": "PBEsol+U by ACBN0", "as_run": ["Octopus calculated a U, less its J, for each shell below, from its own orbitals and occupations by ACBN0, self-consistently in PBEsol, without spin or spin–orbit coupling and with no atom moved."], "by_quantity": ["band gap: PBEsol with ACBN0's U's"], "in_general": "ACBN0 gives most anions' p shells and most metals' filled or filling d shells a U, from their Hartree–Fock energy, self-consistently in PBEsol without spin–orbit coupling. Its orbitals aren't orthogonalised, which can change gaps by 1 eV. A magnet starts from its ground state's order, and its orbitals' states aren't searched. On 67 crystals, four magnetic, our tests missed measured gaps by 0.5 eV on average, and by up to 2.4. Octopus calculates the U's and the bands, and Quantum ESPRESSO checks the gap with the same U's. Our own scripts read the gaps from them."}, "notes": ["Octopus calculated a U, less its J, for each shell below, from its own orbitals and occupations by ACBN0, self-consistently in PBEsol, without spin or spin–orbit coupling and with no atom moved.", "The band edges were sought on the k-mesh, and at the ground state's own edges and nearest valleys."], "values": {"band_gap_by_ACBN0_in_eV": 2.22, "mean_U_of_the_most_electronegative_anion's_p_shell_by_ACBN0_in_eV": 6.9}, "structure": {"cell": {"a": 6.864, "b": 7.191, "c": 9.865, "alpha": 96.62, "beta": 93.55, "gamma": 95.54}, "sites": [["Pb", "2i", 0.1308, 0.4494, 0.2516], ["Pb", "2i", 0.1761, 0.1435, 0.8937], ["V", "2i", 0.333, 0.9433, 0.2474], ["V", "2i", 0.3403, 0.8387, 0.5507], ["Se", "2i", 0.3347, 0.661, 0.9525], ["Se", "2i", 0.3407, 0.4032, 0.5993], ["O", "2i", 0.119, 0.75, 0.9224], ["O", "2i", 0.1204, 0.7327, 0.532], ["O", "2i", 0.1345, 0.7827, 0.2253], ["O", "2i", 0.23, 0.3945, 0.7458], ["O", "2i", 0.2575, 0.1216, 0.1764], ["O", "2i", 0.2659, 0.471, 0.0364], ["O", "2i", 0.3328, 0.0226, 0.4328], ["O", "2i", 0.3666, 0.9745, 0.7078], ["O", "2i", 0.4472, 0.7008, 0.3709], ["O", "2i", 0.4512, 0.819, 0.0893], ["O", "2i", 0.4609, 0.6306, 0.6261]], "relaxed_in": "r²SCAN", "starting_structure": "a measured one from the Crystallography Open Database"}, "notes_on_the_results": {"notes": ["Hubbard U: Pb1 5d 14.21, Pb2 5d 14.27, V1 3d 0.26, V2 3d 0.27, O1 2p 6.43, O10 2p 6.77, O11 2p 6.80, O2 2p 7.28, O3 2p 7.12, O4 2p 6.60, O5 2p 7.26, O6 2p 6.63, O7 2p 7.39, O8 2p 7.34, O9 2p 6.80, Se1 4p 0.25 and Se2 4p 0.33 eV. No other shell gets one. A state counts towards a U by its share on that shell, so the U is smaller, often by half, where the shell's band mixes with another.", "Band gap: those U's give 2.22 eV (Quantum ESPRESSO, which checks it, gives 2.22 eV). It is indirect, and the least direct one is 2.23 eV. In plain PBEsol, on the same structure, the gap is 2.43 eV."]}, "run_times": {"this_calculation": ["Octopus, PBEsol ACBN0 self-consistent DFT+U ground state with a second run without U (34 atoms, 2×2×2 k-mesh, 40×42×58 real-space grid): 4.7 h on 32 vCPUs (Intel Xeon)."]}}